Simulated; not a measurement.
{"material": "amorphous SiO₂/largely crystalline HfO₂ with an oxide layer of 50% Dy and 50% Ra", "family": "dipole layers between amorphous silica and largely crystalline hafnia", "design": {"dopant": "Dy", "codopant": "Ra", "share": 50}, "added_cations_1e14_per_cm2": {"Dy": 3.63, "Ra": 3.63}, "method": "Learned potentials made this structure. NEP89 quenched the two films, and PET-MAD relaxed them, and then, with every mass set to 25 u, melted the middle of the stack at 5000 K, held it at 3200 K for 4.5 ps, cooled it to 1400 K in 9 ps and then to 100 K, and relaxed it. r²SCAN in our DFT code at 500 eV (PAW, Γ point, dipole correction) then relaxed it for up to 12 steps, towards 0.12 eV/Å. Atoms tagged 0 stayed where the potentials put them, and those tagged 2 moved as one body. The undoped stacks' and crystalline oxides' values were calculated beforehand in our DFT code, with the same PAW files. A threshold shift is the vacuum step of a blank, which is the same stack with a layer of HfO₂, less this stack's. The learned potential is poor for open 4f shells, so it melted Y in place of Dy, and only the DFT relaxation tells the two apart. There Dy is trivalent, with its 4f electrons held in the core, so their levels are left out of the gap.", "check_against_measurements": "This method missed its check: for six elements, differences between mean shifts were 0.32 V off, where 0.25 was allowed and predicting no change gives 0.44. That supports a large change's direction, and not its size. The other quantities are unchecked. Measured with Dy alone, in other stacks: about −0.25 V from a 1 nm cap, of which an unknown share reached the interface (Van Elshocht et al., Journal of Vacuum Science and Technology B 27, 209, 2009). No measured shift was compared for Ra.", "limits": "There is no silicon channel, gate metal or fixed charge, and the layer was put at the interface by hand. The potentials have no explicit long-range electrostatics. PET-MAD's energies favour large dipoles more than r²SCAN's do, so it probably exaggerates differences between layers. The slab's free faces can set its gap. The melt's height is fixed by an assumed volume for each oxide, which the added thickness mostly repeats.", "note": "This is one small glass. Its step scatters from glass to glass by 0.6 to 1.2 V, depending on the layer, so only the mean of many is a prediction. A state's shares are as our DFT code divides it among the atoms, and another division would give other shares.", "caution": "Some of these results are doubtful; see the notes after them.", "zero_of_the_shifts": "The blank only adds HfO₂ to HfO₂, which should shift nothing, yet its vacuum step lies 0.26 ± 0.05 V from that of the stack with no layer, for an unknown cause. So the zero of these shifts is unsure by about that much, and those from the blank were mostly more negative than the measured ones.", "threshold_shift_of_all_cells_V": {"mean": -0.805, "standard_error": 0.084, "cells": 126, "mean_from_the_stack_with_no_layer": -0.534}, "r2SCAN": {"vacuum_step_hafnia_less_silica_eV": -1.223, "slab_gap_eV": 3.766, "highest_filled_state_shares": {"O": 0.93, "Si": 0.0, "Hf": 0.05, "Dy": 0.0, "Ra": 0.01}, "lowest_empty_state_shares": {"O": 0.4, "Si": 0.0, "Hf": 0.6, "Dy": 0.0, "Ra": 0.0}, "threshold_shift_V": -0.327, "largest_force_left_eV_per_angstrom": 0.091, "dopants": {"Dy": {"effective_coordination_number": 5.64, "oxygen_bond_angstrom": 2.274, "share_of_its_oxygens_on_Si": 0.63, "share_of_its_oxygens_on_Hf": 0.47}, "Ra": {"effective_coordination_number": 6.16, "oxygen_bond_angstrom": 2.815, "share_of_its_oxygens_on_Si": 0.14, "share_of_its_oxygens_on_Hf": 0.86}}, "Si_O_Si_bridges": 45, "oxygens_on_one_Si": 8, "O_O_bonds": 0}, "structure_from_the_learned_potentials": {"cell_angstrom": [10.5, 10.5, 30.0], "elements": "O O Si O O O O O O O Si O O O Si Si O O Si Si O O Si Si O O Si O Si Si O Si Si Si Si Si O Si Si O Si O Si O O O O O Si O O O O O O Si O O O O O O O Si O O Si O O O O O Hf O O Hf O O O O O Hf Hf Hf O Hf O O O O Hf O O O Hf O O Hf Hf O O O O O O O Hf O O O Hf Hf Hf O O O O O O O O Hf O O O Hf Hf Hf O Hf O Hf O O Hf O O O O Hf Hf Hf O O Dy O O O Ra O O O Dy Ra Ra O Dy Ra Dy O O O", "tags": "010111010010110100001001011111000111000000000101000011110111110111111000211212212211112222212211112211211212211121122121221121121222211211221221111111111111111111", "positions_angstrom": [[8.918, 8.432, 8.513], [5.806, 9.686, 12.342], [9.775, 1.052, 7.28], [7.553, 0.087, 10.695], [2.024, 6.378, 11.371], [7.582, 2.727, 10.78], [4.837, 8.443, 8.111], [8.631, 6.146, 10.345], [6.283, 1.078, 8.727], [0.777, 1.049, 6.692], [7.57, 9.688, 12.097], [5.702, 6.305, 5.683], [0.962, 10.392, 10.738], [5.016, 6.637, 10.138], [7.134, 6.383, 6.555], [2.345, 9.794, 11.276], [3.78, 4.45, 5.428], [2.109, 9.531, 5.567], [1.842, 8.138, 6.409], [5.511, 2.351, 8.082], [0.083, 7.836, 10.487], [2.535, 3.349, 7.382], [4.111, 5.93, 6.079], [8.152, 4.372, 10.568], [6.579, 3.515, 7.859], [3.244, 0.294, 12.162], [0.497, 1.265, 10.072], [6.536, 10.307, 15.559], [0.863, 7.397, 11.852], [9.043, 7.695, 9.988], [4.159, 5.885, 7.703], [8.142, 3.76, 7.581], [2.794, 3.078, 8.951], [0.145, 3.416, 12.299], [5.697, 1.202, 15.296], [2.568, 4.901, 11.267], [8.94, 2.442, 6.98], [2.239, 0.499, 6.266], [9.228, 8.556, 6.923], [8.087, 7.658, 6.153], [5.133, 6.892, 8.546], [8.111, 5.044, 6.556], [3.501, 2.99, 6.117], [4.367, 2.756, 9.15], [4.866, 2.257, 6.607], [10.445, 2.169, 11.29], [2.849, 6.98, 5.76], [6.759, 4.958, 11.32], [3.508, 9.333, 8.441], [3.264, 0.193, 7.547], [6.653, 6.576, 8.097], [2.259, 8.384, 7.978], [8.119, 8.361, 11.185], [4.105, 4.792, 11.767], [1.627, 3.992, 12.21], [4.812, 0.513, 12.427], [0.204, 7.961, 6.465], [2.431, 4.418, 9.748], [4.835, 1.714, 16.576], [5.668, 6.682, 12.781], [5.457, 1.548, 11.389], [10.389, 3.086, 13.854], [8.663, 4.085, 9.092], [6.744, 1.398, 10.342], [3.362, 9.488, 10.034], [1.865, 8.63, 12.294], [5.35, 5.785, 11.481], [1.847, 1.913, 9.482], [9.263, 4.276, 11.865], [9.102, 10.183, 6.67], [2.8, 1.732, 5.335], [9.939, 0.973, 8.9], [10.32, 8.028, 24.239], [6.824, 9.965, 18.715], [5.145, 5.44, 20.986], [6.819, 2.78, 24.241], [1.719, 1.052, 16.438], [1.572, 4.074, 24.613], [3.319, 1.305, 22.851], [3.311, 3.041, 19.186], [10.318, 9.28, 22.655], [3.319, 2.779, 24.239], [6.316, 8.626, 17.1], [10.154, 1.513, 20.482], [3.325, 0.283, 18.602], [8.721, 9.921, 14.965], [8.57, 1.634, 24.665], [3.319, 6.556, 22.853], [6.82, 6.555, 22.853], [8.568, 9.323, 24.613], [8.57, 5.443, 23.14], [9.285, 3.808, 17.207], [10.32, 6.558, 22.849], [1.568, 1.632, 24.663], [3.107, 1.934, 17.492], [5.336, 7.917, 20.572], [6.485, 2.526, 14.863], [9.092, 4.141, 19.126], [3.32, 8.029, 24.24], [5.069, 1.633, 24.665], [8.502, 2.618, 20.259], [8.148, 7.996, 20.211], [10.319, 1.306, 22.852], [1.457, 0.471, 21.019], [8.465, 9.036, 16.959], [5.07, 6.883, 24.665], [3.536, 6.74, 20.514], [6.818, 9.278, 22.656], [10.318, 4.03, 22.659], [8.707, 5.604, 20.844], [6.651, 9.42, 20.621], [6.797, 6.342, 20.072], [6.821, 8.028, 24.24], [10.09, 0.683, 18.685], [0.0, 8.342, 19.104], [5.065, 4.074, 24.614], [8.566, 4.075, 24.615], [0.463, 3.202, 19.724], [6.82, 1.306, 22.853], [1.606, 5.933, 20.958], [8.572, 6.882, 24.665], [5.069, 0.193, 23.14], [8.548, 0.035, 20.896], [6.859, 7.349, 15.616], [3.319, 4.029, 22.655], [1.905, 4.441, 18.92], [8.98, 9.576, 18.808], [1.568, 0.193, 23.138], [7.109, 4.669, 18.937], [5.069, 5.443, 23.141], [5.069, 9.323, 24.613], [8.568, 0.194, 23.14], [6.819, 4.028, 22.657], [2.639, 8.392, 19.916], [3.151, 10.164, 20.43], [1.567, 9.324, 24.611], [3.3, 5.882, 18.798], [5.066, 0.181, 21.019], [3.32, 9.278, 22.656], [10.32, 2.779, 24.241], [10.306, 6.9, 20.433], [1.568, 5.444, 23.141], [1.568, 6.883, 24.665], [6.363, 7.055, 18.277], [0.119, 2.49, 16.075], [8.042, 4.975, 14.341], [4.738, 0.808, 14.028], [9.002, 1.323, 15.363], [6.167, 4.866, 16.285], [10.38, 8.962, 15.141], [4.53, 8.552, 16.168], [1.897, 3.696, 17.076], [8.152, 6.438, 12.702], [5.802, 2.787, 20.337], [9.688, 6.485, 15.823], [7.731, 8.602, 13.512], [8.176, 2.64, 13.602], [1.997, 9.012, 16.898], [5.552, 8.365, 14.181], [0.025, 5.688, 18.856], [8.224, 0.389, 13.067], [10.358, 6.832, 12.972]]}, "structure_after_r2SCAN": {"cell_angstrom": [10.5, 10.5, 30.0], "elements": "O O Si O O O O O O O Si O O O Si Si O O Si Si O O Si Si O O Si O Si Si O Si Si Si Si Si O Si Si O Si O Si O O O O O Si O O O O O O Si O O O O O O O Si O O Si O O O O O Hf O O Hf O O O O O Hf Hf Hf O Hf O O O O Hf O O O Hf O O Hf Hf O O O O O O O Hf O O O Hf Hf Hf O O O O O O O O Hf O O O Hf Hf Hf O Hf O Hf O O Hf O O O O Hf Hf Hf O O Dy O O O Ra O O O Dy Ra Ra O Dy Ra Dy O O O", "tags": "010111010010110100001001011111000111000000000101000011110111110111111000211212212211112222212211112211211212211121122121221121121222211211221221111111111111111111", "positions_angstrom": [[8.918, 8.432, 8.513], [5.749, 9.699, 12.299], [9.775, 1.052, 7.28], [7.524, 0.077, 10.671], [2.01, 6.341, 11.426], [7.587, 2.73, 10.777], [4.837, 8.443, 8.111], [8.592, 6.157, 10.344], [6.283, 1.078, 8.727], [0.777, 1.049, 6.692], [7.529, 9.693, 12.084], [5.702, 6.305, 5.683], [0.946, 10.359, 10.688], [5.002, 6.614, 10.126], [7.134, 6.383, 6.555], [2.33, 9.79, 11.248], [3.78, 4.45, 5.428], [2.109, 9.531, 5.567], [1.842, 8.138, 6.409], [5.511, 2.351, 8.082], [0.097, 7.792, 10.454], [2.535, 3.349, 7.382], [4.111, 5.93, 6.079], [8.16, 4.39, 10.57], [6.579, 3.515, 7.859], [3.202, 0.335, 12.096], [0.5, 1.258, 10.069], [6.41, 10.38, 15.555], [0.848, 7.387, 11.848], [9.041, 7.696, 9.993], [4.159, 5.885, 7.703], [8.142, 3.76, 7.581], [2.794, 3.078, 8.951], [0.136, 3.391, 12.294], [5.582, 1.268, 15.25], [2.561, 4.872, 11.272], [8.94, 2.442, 6.98], [2.239, 0.499, 6.266], [9.228, 8.556, 6.923], [8.087, 7.658, 6.153], [5.133, 6.892, 8.546], [8.111, 5.044, 6.556], [3.501, 2.99, 6.117], [4.367, 2.756, 9.15], [4.866, 2.257, 6.607], [10.439, 2.136, 11.293], [2.849, 6.98, 5.76], [6.756, 4.947, 11.318], [3.508, 9.333, 8.441], [3.264, 0.193, 7.547], [6.653, 6.576, 8.097], [2.259, 8.384, 7.978], [8.147, 8.384, 11.189], [4.102, 4.767, 11.762], [1.638, 3.927, 12.195], [4.772, 0.535, 12.387], [0.204, 7.961, 6.465], [2.426, 4.427, 9.737], [4.665, 1.837, 16.476], [5.648, 6.686, 12.75], [5.445, 1.566, 11.363], [10.351, 3.073, 13.839], [8.663, 4.085, 9.092], [6.745, 1.406, 10.34], [3.365, 9.466, 10.029], [1.869, 8.619, 12.257], [5.346, 5.766, 11.473], [1.852, 1.909, 9.483], [9.297, 4.284, 11.82], [9.102, 10.183, 6.67], [2.8, 1.732, 5.335], [9.939, 0.973, 8.9], [10.104, 8.166, 24.209], [6.64, 10.017, 18.663], [4.906, 5.575, 20.958], [6.603, 2.918, 24.211], [1.546, 1.184, 16.423], [1.356, 4.211, 24.583], [3.104, 1.442, 22.822], [3.115, 3.154, 19.152], [10.102, 9.417, 22.625], [3.104, 2.916, 24.209], [6.146, 8.658, 17.048], [9.936, 1.592, 20.438], [3.142, 0.426, 18.56], [8.606, 9.968, 14.954], [8.354, 1.772, 24.636], [3.104, 6.693, 22.824], [6.605, 6.692, 22.823], [8.352, 9.461, 24.583], [8.354, 5.58, 23.111], [9.006, 3.883, 17.2], [10.105, 6.695, 22.82], [1.353, 1.77, 24.634], [2.944, 2.06, 17.426], [5.13, 8.045, 20.539], [6.408, 2.554, 14.786], [8.869, 4.223, 19.128], [3.104, 8.167, 24.21], [4.853, 1.77, 24.635], [8.288, 2.698, 20.247], [7.947, 8.087, 20.164], [10.103, 1.444, 22.823], [1.261, 0.609, 20.998], [8.309, 9.061, 16.928], [4.854, 7.02, 24.635], [3.305, 6.878, 20.467], [6.603, 9.416, 22.627], [10.103, 4.168, 22.629], [8.492, 5.714, 20.849], [6.449, 9.532, 20.573], [6.571, 6.438, 20.041], [6.605, 8.165, 24.21], [9.879, 0.771, 18.646], [-0.18, 8.438, 19.08], [4.85, 4.211, 24.584], [8.35, 4.212, 24.585], [0.254, 3.287, 19.704], [6.604, 1.443, 22.824], [1.385, 6.064, 20.948], [8.356, 7.02, 24.636], [4.854, 0.33, 23.11], [8.349, 0.131, 20.877], [6.752, 7.397, 15.581], [3.103, 4.167, 22.625], [1.7, 4.522, 18.897], [8.791, 9.648, 18.755], [1.352, 0.331, 23.108], [6.907, 4.755, 18.969], [4.853, 5.581, 23.111], [4.853, 9.461, 24.584], [8.352, 0.332, 23.11], [6.603, 4.166, 22.627], [2.46, 8.558, 19.897], [2.96, 10.331, 20.387], [1.352, 9.461, 24.581], [3.003, 6.044, 18.76], [4.875, 0.311, 20.992], [3.104, 9.415, 22.626], [10.104, 2.916, 24.211], [10.077, 6.993, 20.392], [1.353, 5.581, 23.111], [1.352, 7.02, 24.636], [6.112, 7.112, 18.256], [-0.064, 2.585, 16.068], [8.047, 4.931, 14.263], [4.655, 0.856, 13.968], [8.879, 1.377, 15.324], [6.234, 4.803, 16.271], [10.27, 9.05, 15.15], [4.402, 8.625, 16.081], [1.676, 3.822, 17.057], [8.13, 6.458, 12.729], [5.57, 2.917, 20.387], [9.585, 6.559, 15.905], [7.647, 8.624, 13.496], [8.117, 2.68, 13.554], [1.865, 9.1, 16.926], [5.465, 8.366, 14.14], [-0.211, 5.778, 18.827], [8.169, 0.407, 13.035], [10.328, 6.874, 12.967]]}, "notes_on_the_results": {"known_limit": "Where our DFT code holds a lanthanide's 4f shell in the core, it uses pslibrary's PAW files with an added f projector. That projector was set by agreement with VASP, so a repeat in VASP isn't wholly independent. "}, "run_times": ["melt and quench of 2 cells with the learned potential PET-MAD, 64 runs (162 atoms): 3,016 to 5,166 s each on 4 vCPUs (AMD EPYC, Intel Xeon).", "r²SCAN relaxation in our DFT code, 126 runs (162 atoms): 286 to 3,027 s each on 16 vCPUs (AMD EPYC, Intel Xeon).", "HSE06 single point in our DFT code, 4 runs (162 atoms): 567 to 840 s each on 16 vCPUs (AMD EPYC)."]}